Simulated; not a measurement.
{"material": "Zr on InAlAs₂(110)", "family": "semiconductors under one contact", "design": {"semiconductor": "InAlAs2", "face": "(110)", "contact": "Zr"}, "name": "Zr on InAlAs₂(110)", "semiconductor": "InAlAs2", "semiconductor_face": "(110)", "contact": "Zr", "contact_structure": "hcp", "contact_space_group": "P6_3/mmc", "spin": "none, so any magnetic order is left out", "terminating_element": null, "segregated_element": null, "method": "Periodic cells of alternating semiconductor and contact, each with two interfaces and its own orientation of the contact, which takes the strain. The learned potential PET-MAD chose each cell's endings and arrangement. Our DFT code then relaxed all but the semiconductor's middle in r²SCAN (PAW, 480 eV). A barrier joins r²SCAN's Fermi level to the bulk's HSE06 band edges through the electrostatic potential in that middle, with spin–orbit coupling in the valence edge. It and the interface energy are means of the cell's two interfaces. The interface energy is against the bulk semiconductor and the strained contact, whose strain energy is the learned potential's, at the chemical potentials given, which are in the middle of any range that is left free, and against the pure element for any added atoms. That with no reservoir has each cell at the potentials that favour it least, of those that the two crystals allow with the difference between the two mixed elements held as given. A relaxation has settled once its forces are under 0.12 eV/Å and the next step promises under 0.03 eV, or once they are under 0.35 eV/Å and two steps have gained under 0.03 eV.", "check_against_measurements": {"summary": "The calculated electron barriers were compared with 84 published values, for cleanly laid metals and a few silicides on 16 semiconductors, and their difference between two semiconductors under one contact was 0.42 eV off (root mean square), or 0.38 eV without two partly finished cases. Diamond, SiC, GaN and ZnO were then set aside, as their barriers had been 0.6 to 1.2 eV off in separate checks of changing the contact, and on the other eleven it was 0.30 eV off, against 0.58 eV for predicting none, with barriers that were 0.16 eV too low on average, and nearly 0.4 eV on ZnS, ZnTe and CdTe. The difference between two contacts on one III–V crystal was worse than predicting none, and so was that between two nitrides or other such compounds on Si or Ge. On Ge, counting a later comparison, six of the seven contacts that were calculated under 0.35 eV measure 0.49 to 0.60. The ordered alloys, InAs, GaSb, AlSb, AlP, BP, BAs, BeTe, CdSe, the polar faces of CdS, compound contacts on any of these but Si and Ge, hole barriers, interface energies and the effect of changing the face are unchecked.", "properties": {"electron barrier": {"bar": "missed, with an error in a change of 0.42 eV, against a bar of 0.40 and 1.50 for predicting no change, once two partly finished cases are counted", "least_change_taken_as_resolved": "0.45 eV"}}, "failed": {"a barrier's change between two contacts on one III–V crystal": "an error in a change of 0.22 eV, against a bar of 0.40 and 0.17 for predicting no change", "a barrier's change between two nitrides or other such compounds on Si or Ge": "an error in a change of 0.36 eV, against a bar of 0.40 and 0.26 for predicting no change"}}, "notes": ["arsenic's chemical potential is against its layers as r²SCAN relaxed them, which lie much further apart than in grey arsenic", "every interface is clean and at 0 K; the search lets the outer 3 to 4 Å of each crystal mix, which for a reactive metal can take up most or all of the contact, as that may be only 11 Å thick", "the search is short and can miss the lowest arrangement, and the barriers have no image lowering or band bending", "the k-mesh is shifted to leave out the zone's centre, so states at a band's very edge aren't sampled; a negative barrier means that the Fermi level lies in the band, and its size is rough", "VASP supplied the band edges' small steps from the k-mesh to the true extrema, and the spin–orbit shift", "the two mixed elements' chemical potentials differ as the energies of formation of InAs and AlAs do, or as nearly as the contact allows", "InAlAs₂ is an ordered crystal, which stands for the alloy with equal parts"], "caution": "Some of these results are doubtful; see the notes after them.", "electron_barrier_eV": 0.35, "hole_barrier_eV": 1.01, "hse06_band_gap_eV": 1.36, "interface_energy_J_per_m2": -1.25, "interface_energy_with_no_reservoir_J_per_m2": -1.05, "values_are": "means over the cells", "cells_without_a_result": 0, "barrier_standard_error_eV": 0.09, "barrier_standard_error_is": "from the difference between a cell's two interfaces", "chemical_potentials_against_the_elements_eV": {"In": -0.37, "Al": -0.85, "As": -0.37, "Zr": 0.0}, "cells": [{"contact_face": "(10-11)", "contact_strains_percent": [3.1, -6.3], "area_angstrom2": 73.6, "formula": "Al15As37In17Zr47", "electron_barrier_eV": 0.34, "hole_barrier_eV": 1.02, "interface_energy_J_per_m2": -1.29, "rough_electron_barriers_at_the_semiconductors_upper_and_lower_faces_from_the_field_in_its_middle_eV": [0.44, 0.24], "depth_of_the_deepest_atom_whose_bonding_differs_from_the_bulks_angstrom": 4.1, "k_mesh": [4, 4, 1], "largest_force_eV_per_angstrom": 0.049, "relaxation_settled": true, "thickest_mixed_layer_angstrom": 4.2, "contact_atoms": 47, "contact_atoms_over_3.6_angstrom_from_the_semiconductors": 16, "structure_from_the_learned_potential": {"lattice_angstrom": [[4.156, 5.901, 0.0], [-8.311, 5.901, 0.0], [2.937, -1.378, 37.295]], "species": ["Zr", "Zr", "Zr", "Zr", "Zr", "Zr", "Zr", "Zr", "As", "As", "As", "Zr", "Zr", "Zr", "Zr", "Zr", "Zr", "As", "As", "Zr", "As", "In", "In", "In", "Zr", "Al", "Al", "Al", "As", "As", "As", "As", "As", "As", "In", "In", "In", "Al", "As", "Al", "As", "Al", "As", "As", "As", "As", "In", "In", "In", "Al", "As", "Al", "As", "Al", "As", "As", "As", "As", "In", "In", "In", "Al", "As", "Al", "As", "Al", "As", "As", "As", "In", "In", "In", "As", "Al", "Al", "As", "Zr", "Al", "As", "As", "As", "As", "Zr", "Zr", "Zr", "Zr", "Zr", "Zr", "In", "As", "In", "As", "Zr", "Zr", "Zr", "Zr", "Zr", "Zr", "Zr", "Zr", "Zr", "Zr", "Zr", "Zr", "Zr", "Zr", "Zr", "Zr", "Zr", "Zr", "Zr", "Zr", "Zr", "Zr", "Zr", "Zr"], "cartesian_positions_angstrom": [[-1.968, 5.296, -14.864], [-3.812, 11.285, -14.847], [-0.532, 2.628, -14.062], [-2.745, 8.418, -14.725], [-5.909, 8.316, -14.893], [-4.963, 5.234, -14.743], [0.986, 5.242, -13.889], [0.494, 8.398, -14.035], [-4.58, 9.611, -12.867], [-1.405, 6.857, -12.707], [-6.655, 6.648, -12.731], [3.215, 6.28, -12.018], [-1.655, 9.818, -12.067], [-2.17, 4.224, -11.706], [-4.079, 7.091, -11.975], [1.316, 3.324, -11.478], [0.456, 6.842, -10.797], [2.867, 5.128, -9.634], [-4.147, 5.248, -10.134], [-6.833, 5.995, -9.898], [-0.509, 4.706, -9.51], [-0.97, 2.133, -9.692], [-2.404, 8.462, -9.638], [-5.186, 8.39, -9.344], [-3.861, 3.114, -8.685], [-4.284, 11.719, -7.364], [-0.009, 5.806, -7.331], [-4.023, 5.733, -7.369], [-1.968, 7.298, -7.283], [2.015, 7.318, -7.277], [-6.132, 7.057, -7.267], [-4.156, 4.554, -5.194], [-4.156, 10.455, -5.194], [0.0, 4.554, -5.194], [-2.078, 8.852, -5.194], [2.078, 2.951, -5.194], [-2.078, 2.951, -5.194], [-4.156, 5.901, -3.117], [-2.078, 7.249, -3.117], [4.156, 5.901, -3.117], [-6.233, 7.249, -3.117], [0.0, 5.901, -3.117], [2.078, 7.249, -3.117], [-4.156, 4.554, -1.039], [-4.156, 10.455, -1.039], [0.0, 4.554, -1.039], [-2.078, 8.852, -1.039], [2.078, 2.951, -1.039], [-2.078, 2.951, -1.039], [-4.156, 5.901, 1.039], [-2.078, 7.249, 1.039], [4.156, 5.901, 1.039], [-6.233, 7.249, 1.039], [0.0, 5.901, 1.039], [2.078, 7.249, 1.039], [-4.156, 4.554, 3.117], [-4.156, 10.455, 3.117], [0.0, 4.554, 3.117], [-2.078, 8.852, 3.117], [-6.233, 8.852, 3.117], [-2.078, 2.951, 3.117], [-4.156, 5.901, 5.194], [-2.078, 7.249, 5.194], [4.156, 5.901, 5.194], [-6.233, 7.249, 5.194], [0.0, 5.901, 5.194], [2.078, 7.249, 5.194], [0.05, 4.455, 7.086], [-4.196, 4.504, 7.226], [-6.189, 8.761, 7.346], [-2.094, 2.922, 7.309], [-2.178, 8.788, 7.417], [-4.094, 10.69, 7.469], [-3.545, 6.392, 8.695], [0.338, 5.48, 9.273], [1.99, 7.285, 9.637], [-4.424, 8.975, 9.695], [-8.001, 6.056, 9.666], [1.174, 3.333, 10.15], [-1.878, 5.374, 10.211], [-5.533, 6.52, 10.278], [-1.851, 8.548, 10.368], [-1.344, 3.134, 11.583], [2.574, 5.363, 11.642], [-0.221, 7.049, 11.899], [-6.521, 4.711, 11.892], [-3.367, 6.781, 11.966], [-6.869, 7.832, 12.496], [-3.853, 3.948, 12.86], [0.34, 4.577, 13.114], [-4.449, 9.179, 13.288], [3.113, 7.129, 13.543], [-7.577, 5.525, 15.121], [-1.732, 5.514, 14.665], [-1.934, 8.452, 14.63], [-0.013, 2.876, 15.4], [1.754, 5.408, 15.189], [-4.842, 6.064, 14.619], [1.13, 8.437, 15.212], [-5.353, 8.71, 15.956], [-3.264, 7.107, 17.405], [-3.971, 10.24, 18.099], [-1.28, 1.108, 17.664], [-1.951, 4.238, 17.501], [-6.454, 6.837, 17.993], [1.134, 4.075, 18.184], [-0.264, 6.774, 17.255], [-0.96, 9.992, 17.103], [-5.177, 8.516, 20.403], [2.21, 5.773, 20.475], [0.881, 8.46, 19.748], [-4.356, 5.472, 19.864], [-0.218, 2.346, 20.285], [-1.119, 5.582, 20.149], [-2.058, 8.654, 19.874], [-3.113, 11.384, 20.984]]}, "structure_relaxed_in_r2scan": {"lattice_angstrom": [[4.156, 5.901, 0.0], [-8.311, 5.901, 0.0], [3.013, -1.341, 37.264]], "species": ["Zr", "Zr", "Zr", "Zr", "Zr", "Zr", "Zr", "Zr", "As", "As", "As", "Zr", "Zr", "Zr", "Zr", "Zr", "Zr", "As", "As", "Zr", "As", "In", "In", "In", "Zr", "Al", "Al", "Al", "As", "As", "As", "As", "As", "As", "In", "In", "In", "Al", "As", "Al", "As", "Al", "As", "As", "As", "As", "In", "In", "In", "Al", "As", "Al", "As", "Al", "As", "As", "As", "As", "In", "In", "In", "Al", "As", "Al", "As", "Al", "As", "As", "As", "In", "In", "In", "As", "Al", "Al", "As", "Zr", "Al", "As", "As", "As", "As", "Zr", "Zr", "Zr", "Zr", "Zr", "Zr", "In", "As", "In", "As", "Zr", "Zr", "Zr", "Zr", "Zr", "Zr", "Zr", "Zr", "Zr", "Zr", "Zr", "Zr", "Zr", "Zr", "Zr", "Zr", "Zr", "Zr", "Zr", "Zr", "Zr", "Zr", "Zr", "Zr"], "cartesian_positions_angstrom": [[-2.029, 5.282, -14.825], [-3.841, 11.286, -14.816], [-0.554, 2.66, -14.0], [-2.739, 8.453, -14.742], [-5.946, 8.329, -14.842], [-4.99, 5.167, -14.709], [0.88, 5.265, -13.923], [0.514, 8.407, -13.975], [-4.515, 9.585, -12.815], [-1.434, 6.87, -12.686], [-6.65, 6.607, -12.717], [3.171, 6.254, -12.075], [-1.54, 9.78, -12.018], [-2.147, 4.25, -11.672], [-4.086, 7.103, -11.925], [1.333, 3.297, -11.489], [0.477, 6.884, -10.798], [2.811, 5.143, -9.694], [-4.129, 5.27, -10.092], [-6.871, 6.004, -9.929], [-0.504, 4.757, -9.481], [-0.948, 2.149, -9.733], [-2.485, 8.694, -9.512], [-5.222, 8.392, -9.297], [-3.841, 3.124, -8.635], [-4.271, 11.658, -7.419], [-0.009, 5.823, -7.326], [-4.001, 5.765, -7.35], [-1.955, 7.306, -7.284], [2.043, 7.297, -7.284], [-6.122, 7.036, -7.232], [-4.156, 4.554, -5.194], [-4.156, 10.455, -5.194], [0.0, 4.554, -5.194], [-2.078, 8.852, -5.194], [2.078, 2.951, -5.194], [-2.078, 2.951, -5.194], [-4.156, 5.901, -3.117], [-2.078, 7.249, -3.117], [4.156, 5.901, -3.117], [-6.233, 7.249, -3.117], [0.0, 5.901, -3.117], [2.078, 7.249, -3.117], [-4.156, 4.554, -1.039], [-4.156, 10.455, -1.039], [0.0, 4.554, -1.039], [-2.078, 8.852, -1.039], [2.078, 2.951, -1.039], [-2.078, 2.951, -1.039], [-4.156, 5.901, 1.039], [-2.078, 7.249, 1.039], [4.156, 5.901, 1.039], [-6.233, 7.249, 1.039], [0.0, 5.901, 1.039], [2.078, 7.249, 1.039], [-4.156, 4.554, 3.117], [-4.156, 10.455, 3.117], [0.0, 4.554, 3.117], [-2.078, 8.852, 3.117], [-6.233, 8.852, 3.117], [-2.078, 2.951, 3.117], [-4.156, 5.901, 5.194], [-2.078, 7.249, 5.194], [4.156, 5.901, 5.194], [-6.233, 7.249, 5.194], [0.0, 5.901, 5.194], [2.078, 7.249, 5.194], [0.067, 4.46, 7.097], [-4.21, 4.489, 7.217], [-6.156, 8.758, 7.328], [-2.085, 2.935, 7.324], [-2.201, 8.729, 7.485], [-4.072, 10.73, 7.47], [-3.61, 6.365, 8.71], [0.349, 5.466, 9.295], [1.978, 7.32, 9.65], [-4.448, 8.972, 9.686], [-8.046, 6.07, 9.665], [1.172, 3.317, 10.161], [-1.91, 5.324, 10.178], [-5.588, 6.535, 10.264], [-1.851, 8.552, 10.375], [-1.32, 3.149, 11.615], [2.601, 5.372, 11.671], [-0.224, 7.013, 11.843], [-6.574, 4.74, 11.925], [-3.403, 6.752, 11.908], [-6.883, 7.79, 12.513], [-3.894, 3.929, 12.781], [0.374, 4.584, 13.138], [-4.461, 9.131, 13.293], [3.08, 7.133, 13.569], [-7.561, 5.494, 15.12], [-1.74, 5.511, 14.661], [-1.955, 8.433, 14.626], [-0.001, 2.85, 15.417], [1.73, 5.435, 15.253], [-4.844, 6.071, 14.599], [1.142, 8.469, 15.183], [-5.368, 8.748, 15.999], [-3.231, 7.145, 17.462], [-3.981, 10.223, 18.149], [-1.317, 1.091, 17.668], [-1.936, 4.193, 17.541], [-6.43, 6.819, 18.004], [1.132, 4.103, 18.168], [-0.297, 6.795, 17.218], [-0.963, 10.009, 17.078], [-5.174, 8.466, 20.365], [2.26, 5.734, 20.49], [0.854, 8.41, 19.704], [-4.327, 5.469, 19.851], [-0.278, 2.44, 20.266], [-1.028, 5.618, 20.143], [-2.039, 8.733, 19.907], [-3.041, 11.508, 20.985]]}}, {"contact_face": "(10-11)", "contact_strains_percent": [2.5, 0.5], "area_angstrom2": 98.1, "formula": "Al22As51In24Zr58", "electron_barrier_eV": 0.34, "hole_barrier_eV": 1.02, "interface_energy_J_per_m2": -1.09, "rough_electron_barriers_at_the_semiconductors_upper_and_lower_faces_from_the_field_in_its_middle_eV": [0.45, 0.22], "depth_of_the_deepest_atom_whose_bonding_differs_from_the_bulks_angstrom": 4.2, "k_mesh": [4, 4, 1], "largest_force_eV_per_angstrom": 0.113, "relaxation_settled": true, "thickest_mixed_layer_angstrom": 5.8, "contact_atoms": 58, "contact_atoms_over_3.6_angstrom_from_the_semiconductors": 17, "structure_from_the_learned_potential": {"lattice_angstrom": [[8.311, 5.901, 0.0], [-8.311, 5.901, 0.0], [5.719, -1.207, 37.691]], "species": ["Zr", "Zr", "Zr", "Zr", "Zr", "Zr", "Zr", "Zr", "Zr", "Zr", "As", "As", "As", "In", "Zr", "Zr", "Zr", "Zr", "Zr", "Zr", "Zr", "Al", "Zr", "As", "In", "As", "As", "As", "In", "In", "As", "Al", "Al", "Al", "Al", "As", "As", "As", "As", "As", "As", "As", "In", "In", "In", "In", "Al", "As", "Al", "As", "Al", "As", "Al", "As", "As", "As", "As", "As", "In", "In", "In", "In", "Al", "As", "Al", "As", "Al", "As", "Al", "As", "As", "As", "As", "As", "In", "In", "In", "In", "Al", "As", "Al", "As", "Al", "As", "Al", "As", "As", "As", "As", "In", "As", "In", "In", "In", "Al", "Al", "Al", "As", "As", "As", "Al", "As", "Zr", "As", "In", "As", "As", "Al", "Zr", "Zr", "In", "In", "Zr", "Zr", "Zr", "In", "Zr", "Zr", "Zr", "As", "Zr", "As", "As", "As", "Zr", "Zr", "Zr", "Zr", "Zr", "Zr", "As", "Zr", "Zr", "Zr", "Zr", "Zr", "Zr", "Zr", "Zr", "Zr", "Zr", "Zr", "Zr", "Zr", "Zr", "Zr", "Zr", "Zr", "Zr", "Zr", "Zr", "Zr", "Zr", "Zr", "Zr"], "cartesian_positions_angstrom": [[-0.896, 10.968, -14.365], [0.793, 5.01, -14.429], [-2.468, 5.077, -14.367], [4.176, 5.013, -14.295], [-5.627, 4.966, -13.854], [0.963, 8.199, -13.943], [-1.021, 2.488, -13.977], [-2.386, 8.184, -14.141], [2.733, 2.348, -13.844], [4.185, 8.084, -13.477], [0.758, 0.837, -12.755], [-0.797, 9.317, -12.206], [-3.735, 6.55, -12.216], [2.387, 6.135, -12.067], [-0.823, 6.583, -11.712], [0.703, 3.47, -11.596], [6.816, 6.017, -11.376], [-2.9, 3.998, -11.387], [4.731, 3.336, -11.538], [-5.975, 6.393, -10.551], [1.586, 8.803, -10.519], [1.328, 5.849, -9.685], [4.294, 7.39, -9.775], [-1.009, 4.948, -9.563], [-0.988, 2.266, -9.507], [5.037, 4.682, -9.269], [0.143, 10.834, -9.411], [-4.582, 4.248, -9.309], [-1.377, 8.377, -9.354], [2.57, 3.308, -9.328], [2.052, 7.32, -7.704], [-4.221, 5.758, -7.319], [4.196, 5.864, -7.264], [-0.123, 5.857, -7.254], [0.033, 11.856, -7.218], [6.232, 7.331, -7.252], [-2.162, 7.186, -7.159], [-6.156, 7.286, -7.381], [-4.156, 4.554, -5.194], [0.0, 10.455, -5.194], [0.0, 4.554, -5.194], [4.156, 4.554, -5.194], [2.078, 8.852, -5.194], [-2.078, 8.852, -5.194], [-2.078, 2.951, -5.194], [2.078, 2.951, -5.194], [-4.156, 5.901, -3.117], [2.078, 7.249, -3.117], [8.311, 5.901, -3.117], [-2.078, 7.249, -3.117], [0.0, 5.901, -3.117], [6.233, 7.249, -3.117], [4.156, 5.901, -3.117], [-6.233, 7.249, -3.117], [-4.156, 4.554, -1.039], [0.0, 10.455, -1.039], [0.0, 4.554, -1.039], [4.156, 4.554, -1.039], [2.078, 8.852, -1.039], [-2.078, 8.852, -1.039], [-2.078, 2.951, -1.039], [2.078, 2.951, -1.039], [-4.156, 5.901, 1.039], [2.078, 7.249, 1.039], [8.311, 5.901, 1.039], [-2.078, 7.249, 1.039], [0.0, 5.901, 1.039], [6.233, 7.249, 1.039], [4.156, 5.901, 1.039], [-6.233, 7.249, 1.039], [-4.156, 4.554, 3.117], [0.0, 10.455, 3.117], [0.0, 4.554, 3.117], [4.156, 4.554, 3.117], [2.078, 8.852, 3.117], [-2.078, 8.852, 3.117], [-2.078, 2.951, 3.117], [2.078, 2.951, 3.117], [-4.156, 5.901, 5.194], [2.078, 7.249, 5.194], [8.311, 5.901, 5.194], [-2.078, 7.249, 5.194], [0.0, 5.901, 5.194], [6.233, 7.249, 5.194], [4.156, 5.901, 5.194], [-6.233, 7.249, 5.194], [-0.02, 10.352, 7.151], [0.036, 4.446, 7.133], [-4.139, 4.497, 7.2], [-2.188, 8.885, 7.283], [4.099, 4.647, 7.427], [2.091, 8.803, 7.32], [2.152, 2.866, 7.342], [-2.094, 2.86, 7.36], [0.126, 5.96, 8.993], [-0.158, 11.712, 9.146], [-4.09, 5.808, 9.239], [-2.012, 7.204, 9.405], [-6.249, 7.067, 9.474], [6.234, 7.302, 9.589], [4.15, 5.886, 9.678], [2.076, 7.47, 9.762], [1.719, 10.119, 10.75], [0.271, 4.52, 10.876], [-1.22, 9.684, 10.993], [-3.92, 4.208, 11.131], [3.941, 3.884, 11.328], [1.653, 2.531, 11.543], [0.146, 7.118, 11.825], [-1.709, 3.042, 11.902], [7.977, 6.318, 12.017], [-2.932, 7.192, 12.061], [3.231, 8.005, 12.574], [5.261, 5.63, 12.905], [1.831, 4.981, 13.147], [-6.026, 6.156, 13.114], [0.366, 9.884, 13.718], [-3.679, 4.722, 13.907], [-4.733, 8.663, 13.985], [-0.868, 4.624, 14.094], [0.212, 2.175, 14.324], [1.368, 7.488, 14.473], [5.299, 7.895, 14.517], [-2.271, 9.746, 14.76], [-1.731, 7.032, 14.842], [3.723, 5.696, 15.666], [6.919, 6.05, 16.051], [-6.409, 5.888, 16.066], [0.61, 5.616, 16.267], [3.156, 8.935, 16.215], [-3.622, 5.792, 16.553], [-1.822, 3.572, 16.584], [-0.075, 8.966, 16.6], [1.821, 3.039, 16.638], [-3.468, 8.77, 16.977], [1.742, 7.157, 18.566], [-1.553, 6.797, 18.299], [4.963, 7.174, 18.338], [-0.104, 1.247, 18.503], [-5.245, 7.015, 18.717], [1.503, 10.261, 18.924], [-1.741, 10.383, 18.932], [-3.528, 4.344, 19.06], [-0.042, 4.297, 19.07], [3.149, 4.436, 18.972], [3.179, 8.404, 20.929], [-0.074, 8.366, 20.902], [-1.741, 2.534, 21.018], [1.504, 2.483, 21.223], [-3.38, 8.383, 20.733], [-5.121, 5.744, 21.454], [-0.051, 11.586, 21.358], [-1.718, 5.717, 21.535], [1.478, 5.62, 21.396], [4.928, 5.729, 21.253]]}, "structure_relaxed_in_r2scan": {"lattice_angstrom": [[8.311, 5.901, 0.0], [-8.311, 5.901, 0.0], [5.836, -1.192, 37.747]], "species": ["Zr", "Zr", "Zr", "Zr", "Zr", "Zr", "Zr", "Zr", "Zr", "Zr", "As", "As", "As", "In", "Zr", "Zr", "Zr", "Zr", "Zr", "Zr", "Zr", "Al", "Zr", "As", "In", "As", "As", "As", "In", "In", "As", "Al", "Al", "Al", "Al", "As", "As", "As", "As", "As", "As", "As", "In", "In", "In", "In", "Al", "As", "Al", "As", "Al", "As", "Al", "As", "As", "As", "As", "As", "In", "In", "In", "In", "Al", "As", "Al", "As", "Al", "As", "Al", "As", "As", "As", "As", "As", "In", "In", "In", "In", "Al", "As", "Al", "As", "Al", "As", "Al", "As", "As", "As", "As", "In", "As", "In", "In", "In", "Al", "Al", "Al", "As", "As", "As", "Al", "As", "Zr", "As", "In", "As", "As", "Al", "Zr", "Zr", "In", "In", "Zr", "Zr", "Zr", "In", "Zr", "Zr", "Zr", "As", "Zr", "As", "As", "As", "Zr", "Zr", "Zr", "Zr", "Zr", "Zr", "As", "Zr", "Zr", "Zr", "Zr", "Zr", "Zr", "Zr", "Zr", "Zr", "Zr", "Zr", "Zr", "Zr", "Zr", "Zr", "Zr", "Zr", "Zr", "Zr", "Zr", "Zr", "Zr", "Zr", "Zr"], "cartesian_positions_angstrom": [[-1.203, 11.08, -14.393], [0.666, 5.014, -14.457], [-2.545, 5.039, -14.328], [3.993, 5.026, -14.373], [-5.629, 4.951, -13.627], [0.88, 8.223, -14.086], [-1.043, 2.517, -14.014], [-2.469, 8.231, -14.18], [2.669, 2.375, -13.792], [4.153, 8.107, -13.401], [0.679, 0.824, -12.799], [-0.798, 9.404, -12.3], [-3.738, 6.62, -12.2], [2.273, 6.187, -12.154], [-0.878, 6.67, -11.744], [0.623, 3.537, -11.622], [6.576, 6.136, -11.465], [-2.941, 4.045, -11.351], [4.758, 3.396, -11.574], [-6.017, 6.365, -10.563], [1.688, 9.055, -10.897], [1.3, 6.13, -9.733], [4.213, 7.474, -9.809], [-0.972, 5.029, -9.545], [-1.035, 2.282, -9.533], [4.895, 4.778, -9.338], [0.06, 10.929, -9.515], [-4.633, 4.28, -9.243], [-1.325, 8.518, -9.42], [2.434, 3.326, -9.383], [2.084, 7.151, -7.513], [-4.208, 5.807, -7.32], [4.216, 5.844, -7.229], [-0.144, 5.875, -7.236], [0.055, 11.861, -7.255], [6.239, 7.314, -7.25], [-2.15, 7.258, -7.226], [-6.15, 7.335, -7.37], [-4.156, 4.554, -5.194], [0.0, 10.455, -5.194], [0.0, 4.554, -5.194], [4.156, 4.554, -5.194], [2.078, 8.852, -5.194], [-2.078, 8.852, -5.194], [-2.078, 2.951, -5.194], [2.078, 2.951, -5.194], [-4.156, 5.901, -3.117], [2.078, 7.249, -3.117], [8.311, 5.901, -3.117], [-2.078, 7.249, -3.117], [0.0, 5.901, -3.117], [6.233, 7.249, -3.117], [4.156, 5.901, -3.117], [-6.233, 7.249, -3.117], [-4.156, 4.554, -1.039], [0.0, 10.455, -1.039], [0.0, 4.554, -1.039], [4.156, 4.554, -1.039], [2.078, 8.852, -1.039], [-2.078, 8.852, -1.039], [-2.078, 2.951, -1.039], [2.078, 2.951, -1.039], [-4.156, 5.901, 1.039], [2.078, 7.249, 1.039], [8.311, 5.901, 1.039], [-2.078, 7.249, 1.039], [0.0, 5.901, 1.039], [6.233, 7.249, 1.039], [4.156, 5.901, 1.039], [-6.233, 7.249, 1.039], [-4.156, 4.554, 3.117], [0.0, 10.455, 3.117], [0.0, 4.554, 3.117], [4.156, 4.554, 3.117], [2.078, 8.852, 3.117], [-2.078, 8.852, 3.117], [-2.078, 2.951, 3.117], [2.078, 2.951, 3.117], [-4.156, 5.901, 5.194], [2.078, 7.249, 5.194], [8.311, 5.901, 5.194], [-2.078, 7.249, 5.194], [0.0, 5.901, 5.194], [6.233, 7.249, 5.194], [4.156, 5.901, 5.194], [-6.233, 7.249, 5.194], [-0.0, 10.337, 7.164], [0.123, 4.496, 7.15], [-4.151, 4.532, 7.202], [-2.229, 8.922, 7.262], [4.157, 4.763, 7.462], [2.122, 8.778, 7.339], [2.283, 2.95, 7.293], [-2.034, 3.004, 7.234], [0.177, 5.912, 9.103], [-0.134, 11.827, 9.08], [-4.085, 5.825, 9.264], [-1.978, 7.195, 9.395], [-6.228, 7.11, 9.43], [6.368, 7.514, 9.395], [4.387, 6.402, 10.37], [2.104, 7.502, 9.754], [1.6, 10.088, 10.736], [0.194, 4.511, 11.066], [-1.378, 9.674, 10.966], [-4.012, 4.182, 11.136], [3.94, 3.804, 11.441], [1.694, 2.535, 11.54], [0.156, 7.22, 11.808], [-1.874, 2.916, 11.918], [7.888, 6.276, 11.91], [-2.919, 7.052, 12.089], [3.167, 7.969, 12.65], [5.209, 5.576, 13.028], [1.752, 4.953, 13.302], [-6.092, 6.08, 13.111], [0.272, 9.858, 13.702], [-3.751, 4.683, 13.938], [-4.73, 8.557, 13.979], [-0.953, 4.467, 14.212], [0.094, 2.01, 14.28], [1.258, 7.455, 14.518], [5.246, 7.848, 14.609], [-2.306, 9.634, 14.841], [-1.703, 6.949, 14.841], [3.635, 5.675, 15.716], [6.818, 5.984, 16.127], [-6.464, 5.909, 16.117], [0.528, 5.616, 16.397], [3.104, 8.936, 16.273], [-3.657, 5.753, 16.559], [-1.883, 3.556, 16.686], [-0.107, 8.895, 16.649], [1.8, 3.113, 16.556], [-3.572, 8.684, 17.012], [1.646, 7.153, 18.652], [-1.596, 6.78, 18.325], [4.932, 7.212, 18.392], [-0.134, 1.227, 18.496], [-5.376, 7.07, 18.774], [1.451, 10.258, 18.982], [-1.764, 10.277, 18.97], [-3.604, 4.4, 19.174], [-0.068, 4.334, 19.159], [3.043, 4.39, 19.037], [3.142, 8.396, 20.946], [-0.152, 8.298, 20.969], [-1.865, 2.529, 20.936], [1.366, 2.483, 21.374], [-3.494, 8.343, 20.752], [-5.223, 5.787, 21.482], [-0.144, 11.548, 21.301], [-1.586, 5.596, 21.823], [1.491, 5.602, 21.509], [4.89, 5.673, 21.256]]}}, {"contact_face": "(10-11)", "contact_strains_percent": [3.4, -6.6], "area_angstrom2": 73.6, "formula": "Al16As37In17Zr44", "electron_barrier_eV": 0.45, "hole_barrier_eV": 0.91, "interface_energy_J_per_m2": -1.26, "rough_electron_barriers_at_the_semiconductors_upper_and_lower_faces_from_the_field_in_its_middle_eV": [0.2, 0.7], "k_mesh": [4, 4, 1], "largest_force_eV_per_angstrom": 0.057, "relaxation_settled": true, "thickest_mixed_layer_angstrom": 3.5, "contact_atoms": 44, "contact_atoms_over_3.6_angstrom_from_the_semiconductors": 16, "structure_from_the_learned_potential": {"lattice_angstrom": [[4.156, 5.901, 0.0], [-8.311, 5.901, 0.0], [2.385, -0.593, 37.158]], "species": ["Zr", "Zr", "Zr", "Zr", "Zr", "Zr", "Zr", "Zr", "Al", "As", "As", "As", "Zr", "Zr", "Zr", "Zr", "Zr", "Zr", "As", "As", "As", "Zr", "Zr", "In", "In", "In", "Al", "Al", "Al", "As", "As", "As", "As", "As", "As", "In", "In", "In", "Al", "As", "Al", "As", "Al", "As", "As", "As", "As", "In", "In", "In", "Al", "As", "Al", "As", "Al", "As", "As", "As", "As", "In", "In", "In", "Al", "As", "Al", "As", "Al", "As", "As", "As", "As", "In", "In", "In", "Al", "Al", "As", "Al", "As", "As", "As", "Zr", "Zr", "Zr", "Zr", "As", "In", "In", "As", "As", "Zr", "Zr", "Zr", "Zr", "Zr", "Zr", "Zr", "Zr", "Zr", "Zr", "Zr", "Zr", "Zr", "Zr", "Zr", "Zr", "Zr", "Zr", "Zr", "Zr", "Zr", "Zr", "Zr", "Zr"], "cartesian_positions_angstrom": [[-7.146, 6.744, -15.312], [2.352, 7.01, -15.314], [-0.781, 6.788, -15.252], [-0.121, 3.765, -15.179], [-2.561, 9.683, -14.953], [-3.934, 6.756, -14.754], [-5.464, 9.704, -14.578], [-3.49, 3.684, -14.558], [1.035, 5.575, -13.393], [-1.293, 2.78, -13.02], [-1.484, 8.133, -12.922], [-6.208, 7.433, -12.888], [3.838, 6.082, -12.331], [-5.168, 4.96, -12.277], [-1.84, 5.391, -12.201], [-4.011, 8.732, -12.024], [0.928, 3.689, -11.538], [0.85, 7.647, -11.623], [-3.749, 6.399, -10.501], [-2.878, 10.52, -10.379], [-0.15, 5.644, -9.894], [-1.786, 8.004, -9.918], [-6.247, 7.108, -9.916], [-0.972, 1.941, -9.722], [2.875, 4.408, -9.355], [-3.461, 3.81, -9.299], [-4.046, 5.753, -7.331], [-4.263, 11.722, -7.26], [-0.056, 6.025, -7.304], [-2.133, 7.346, -7.306], [-6.221, 7.134, -7.284], [2.09, 7.316, -7.274], [-4.156, 4.554, -5.194], [-4.156, 10.455, -5.194], [0.0, 4.554, -5.194], [-2.078, 8.852, -5.194], [2.078, 2.951, -5.194], [-2.078, 2.951, -5.194], [-4.156, 5.901, -3.117], [-2.078, 7.249, -3.117], [4.156, 5.901, -3.117], [-6.233, 7.249, -3.117], [0.0, 5.901, -3.117], [2.078, 7.249, -3.117], [-4.156, 4.554, -1.039], [-4.156, 10.455, -1.039], [0.0, 4.554, -1.039], [-2.078, 8.852, -1.039], [2.078, 2.951, -1.039], [-2.078, 2.951, -1.039], [-4.156, 5.901, 1.039], [-2.078, 7.249, 1.039], [4.156, 5.901, 1.039], [-6.233, 7.249, 1.039], [0.0, 5.901, 1.039], [2.078, 7.249, 1.039], [-4.156, 4.554, 3.117], [-4.156, 10.455, 3.117], [0.0, 4.554, 3.117], [-2.078, 8.852, 3.117], [-6.233, 8.852, 3.117], [-2.078, 2.951, 3.117], [-4.156, 5.901, 5.194], [-2.078, 7.249, 5.194], [4.156, 5.901, 5.194], [-6.233, 7.249, 5.194], [0.0, 5.901, 5.194], [2.078, 7.249, 5.194], [-4.148, 10.398, 7.188], [-4.154, 4.553, 7.255], [-0.016, 4.593, 7.374], [-6.267, 8.893, 7.207], [-2.083, 2.974, 7.257], [-2.053, 8.815, 7.316], [-4.156, 11.853, 9.127], [-4.159, 5.827, 9.35], [-6.254, 7.314, 9.319], [0.031, 5.916, 9.491], [2.078, 7.387, 9.479], [-2.019, 7.324, 9.59], [-4.181, 10.03, 10.837], [-6.147, 5.626, 11.472], [-6.375, 8.853, 11.628], [-2.546, 5.766, 11.762], [2.428, 6.084, 11.77], [0.047, 4.956, 12.19], [-1.678, 8.591, 12.291], [-2.893, 2.914, 12.261], [-4.457, 7.309, 12.755], [0.4, 1.122, 12.878], [-3.912, 10.18, 13.773], [-4.742, 4.614, 14.277], [0.051, 7.029, 14.286], [-1.57, 4.391, 14.494], [1.561, 4.5, 14.607], [-6.181, 7.341, 14.83], [-2.87, 7.185, 14.872], [-1.204, 1.322, 14.923], [0.197, 3.046, 17.009], [-2.99, 3.113, 16.98], [-4.858, 9.057, 16.896], [-1.794, 9.061, 16.915], [-7.694, 5.784, 16.967], [1.63, 5.916, 17.43], [-4.454, 5.896, 17.225], [-1.329, 5.881, 17.236], [-1.196, 1.802, 19.578], [-0.197, 7.512, 19.602], [-6.352, 7.543, 19.223], [-3.25, 7.678, 19.692], [-4.902, 10.498, 19.583], [0.242, 4.383, 19.885], [-1.825, 10.34, 19.684], [-2.832, 4.58, 19.846]]}, "structure_relaxed_in_r2scan": {"lattice_angstrom": [[4.156, 5.901, 0.0], [-8.311, 5.901, 0.0], [2.499, -0.691, 37.227]], "species": ["Zr", "Zr", "Zr", "Zr", "Zr", "Zr", "Zr", "Zr", "Al", "As", "As", "As", "Zr", "Zr", "Zr", "Zr", "Zr", "Zr", "As", "As", "As", "Zr", "Zr", "In", "In", "In", "Al", "Al", "Al", "As", "As", "As", "As", "As", "As", "In", "In", "In", "Al", "As", "Al", "As", "Al", "As", "As", "As", "As", "In", "In", "In", "Al", "As", "Al", "As", "Al", "As", "As", "As", "As", "In", "In", "In", "Al", "As", "Al", "As", "Al", "As", "As", "As", "As", "In", "In", "In", "Al", "Al", "As", "Al", "As", "As", "As", "Zr", "Zr", "Zr", "Zr", "As", "In", "In", "As", "As", "Zr", "Zr", "Zr", "Zr", "Zr", "Zr", "Zr", "Zr", "Zr", "Zr", "Zr", "Zr", "Zr", "Zr", "Zr", "Zr", "Zr", "Zr", "Zr", "Zr", "Zr", "Zr", "Zr", "Zr"], "cartesian_positions_angstrom": [[-7.272, 6.957, -15.19], [2.236, 7.013, -15.34], [-0.838, 6.893, -15.296], [-0.19, 3.939, -15.336], [-2.725, 9.843, -14.917], [-3.969, 6.864, -14.62], [-5.566, 9.753, -14.494], [-3.574, 3.812, -14.645], [0.914, 5.653, -13.339], [-1.253, 2.822, -13.199], [-1.645, 8.17, -12.993], [-6.255, 7.4, -12.775], [3.75, 6.072, -12.277], [-5.203, 4.923, -12.173], [-1.923, 5.44, -12.198], [-4.098, 8.712, -11.937], [0.828, 3.671, -11.538], [0.818, 7.964, -11.817], [-3.807, 6.474, -10.42], [-2.959, 10.456, -10.32], [-0.113, 5.753, -10.017], [-1.713, 7.947, -9.872], [-6.415, 7.054, -9.923], [-1.151, 1.967, -9.766], [2.807, 4.115, -9.2], [-3.531, 3.904, -9.391], [-4.098, 5.74, -7.349], [-4.32, 11.645, -7.305], [-0.066, 6.065, -7.354], [-2.172, 7.331, -7.291], [-6.248, 7.146, -7.308], [2.104, 7.289, -7.275], [-4.156, 4.554, -5.194], [-4.156, 10.455, -5.194], [0.0, 4.554, -5.194], [-2.078, 8.852, -5.194], [2.078, 2.951, -5.194], [-2.078, 2.951, -5.194], [-4.156, 5.901, -3.117], [-2.078, 7.249, -3.117], [4.156, 5.901, -3.117], [-6.233, 7.249, -3.117], [0.0, 5.901, -3.117], [2.078, 7.249, -3.117], [-4.156, 4.554, -1.039], [-4.156, 10.455, -1.039], [0.0, 4.554, -1.039], [-2.078, 8.852, -1.039], [2.078, 2.951, -1.039], [-2.078, 2.951, -1.039], [-4.156, 5.901, 1.039], [-2.078, 7.249, 1.039], [4.156, 5.901, 1.039], [-6.233, 7.249, 1.039], [0.0, 5.901, 1.039], [2.078, 7.249, 1.039], [-4.156, 4.554, 3.117], [-4.156, 10.455, 3.117], [0.0, 4.554, 3.117], [-2.078, 8.852, 3.117], [-6.233, 8.852, 3.117], [-2.078, 2.951, 3.117], [-4.156, 5.901, 5.194], [-2.078, 7.249, 5.194], [4.156, 5.901, 5.194], [-6.233, 7.249, 5.194], [0.0, 5.901, 5.194], [2.078, 7.249, 5.194], [-4.128, 10.435, 7.228], [-4.172, 4.566, 7.269], [0.0, 4.557, 7.271], [-6.231, 8.903, 7.192], [-2.095, 2.976, 7.266], [-2.052, 8.79, 7.353], [-4.232, 11.912, 9.189], [-4.124, 5.876, 9.37], [-6.287, 7.382, 9.334], [0.164, 5.668, 9.489], [2.004, 7.423, 9.5], [-1.914, 7.225, 9.568], [-4.192, 10.048, 10.899], [-6.179, 5.655, 11.439], [-6.464, 8.931, 11.635], [-2.415, 5.843, 11.796], [2.226, 6.106, 11.805], [-0.033, 4.997, 12.641], [-1.664, 8.663, 12.321], [-2.897, 3.011, 12.34], [-4.474, 7.268, 12.728], [0.318, 1.188, 12.804], [-3.903, 10.288, 13.808], [-4.821, 4.681, 14.306], [0.046, 7.149, 14.477], [-1.709, 4.49, 14.768], [1.574, 4.473, 14.732], [-6.216, 7.375, 14.768], [-2.902, 7.313, 14.896], [-1.194, 1.323, 14.96], [0.245, 2.977, 17.053], [-2.87, 3.167, 17.32], [-4.875, 9.007, 16.948], [-1.736, 9.034, 17.141], [-7.636, 5.713, 16.886], [1.663, 6.034, 17.457], [-4.384, 5.902, 17.193], [-1.324, 5.944, 17.423], [-1.116, 1.775, 19.643], [-0.148, 7.586, 19.707], [-6.324, 7.506, 19.276], [-3.263, 7.698, 19.868], [-4.896, 10.529, 19.525], [0.275, 4.457, 19.792], [-1.714, 10.418, 19.79], [-2.802, 4.651, 20.044]]}}, {"contact_face": "(10-10)", "contact_strains_percent": [4.7, -6.7], "area_angstrom2": 49.0, "formula": "Al11As27In11Zr31", "electron_barrier_eV": 0.29, "hole_barrier_eV": 1.07, "interface_energy_J_per_m2": -1.37, "rough_electron_barriers_at_the_semiconductors_upper_and_lower_faces_from_the_field_in_its_middle_eV": [0.06, 0.52], "k_mesh": [4, 4, 1], "largest_force_eV_per_angstrom": 0.078, "relaxation_settled": true, "thickest_mixed_layer_angstrom": 3.0, "contact_atoms": 31, "contact_atoms_over_3.6_angstrom_from_the_semiconductors": 11, "structure_from_the_learned_potential": {"lattice_angstrom": [[0.0, 5.901, 0.0], [-8.311, 0.0, 0.0], [3.141, -2.418, 38.728]], "species": ["Zr", "Zr", "Zr", "Zr", "As", "Zr", "As", "Zr", "Zr", "Zr", "As", "Zr", "Zr", "Al", "As", "As", "As", "In", "In", "Al", "Al", "As", "As", "As", "As", "In", "In", "Al", "As", "Al", "As", "As", "As", "In", "In", "Al", "As", "Al", "As", "As", "As", "In", "In", "Al", "As", "Al", "As", "As", "As", "In", "In", "Al", "As", "As", "Al", "Zr", "In", "As", "Zr", "Zr", "As", "As", "Zr", "Zr", "Zr", "Zr", "Zr", "Zr", "Zr", "Zr", "Zr", "Zr", "Zr", "Zr", "Zr", "Zr", "Zr", "Zr", "Zr", "Zr"], "cartesian_positions_angstrom": [[-4.544, 0.326, -16.443], [-7.703, 4.267, -16.448], [-1.457, 1.588, -16.162], [-2.393, 4.502, -15.785], [-3.821, 2.488, -14.722], [-6.476, 1.631, -14.64], [-0.33, 5.8, -14.295], [-5.789, 4.592, -14.056], [-0.847, 3.17, -13.473], [-3.014, 6.172, -13.375], [-6.876, 2.872, -12.12], [-4.059, 3.188, -11.907], [-8.129, 5.988, -11.682], [-5.29, 0.43, -11.746], [-1.904, 1.678, -11.374], [-4.204, 4.685, -9.552], [-8.188, 4.642, -9.297], [-6.192, 2.872, -9.379], [-2.026, 3.173, -9.167], [-4.162, 5.859, -7.305], [-8.302, 5.916, -7.235], [-6.212, 1.33, -7.28], [-2.097, 1.342, -7.291], [-4.156, 4.554, -5.194], [0.0, 4.554, -5.194], [-6.233, 2.951, -5.194], [-2.078, 2.951, -5.194], [-4.156, 0.0, -3.117], [-6.233, 1.348, -3.117], [0.0, 0.0, -3.117], [-2.078, 1.348, -3.117], [-4.156, 4.554, -1.039], [0.0, 4.554, -1.039], [-6.233, 2.951, -1.039], [-2.078, 2.951, -1.039], [-4.156, 0.0, 1.039], [-6.233, 1.348, 1.039], [0.0, 0.0, 1.039], [-2.078, 1.348, 1.039], [-4.156, 4.554, 3.117], [0.0, 4.554, 3.117], [-6.233, 2.951, 3.117], [-2.078, 2.951, 3.117], [-4.156, 0.0, 5.194], [-6.233, 1.348, 5.194], [0.0, 0.0, 5.194], [-2.078, 1.348, 5.194], [-4.178, 4.671, 7.331], [-8.257, 4.462, 7.31], [-2.19, 3.011, 7.214], [-6.104, 2.936, 7.231], [-8.162, 6.045, 9.187], [-2.103, 1.204, 9.201], [-6.142, 1.627, 9.475], [-4.178, 5.617, 9.697], [-0.203, 2.989, 10.072], [-2.904, 3.649, 11.444], [-7.754, 5.063, 11.426], [-5.786, 3.288, 11.855], [-1.723, 0.646, 11.87], [-4.489, 0.523, 12.12], [-7.918, 2.007, 12.671], [-0.929, 4.032, 13.652], [-6.553, 5.924, 13.753], [-3.773, 2.228, 14.11], [-3.602, 5.209, 14.523], [-6.622, 3.061, 14.966], [-0.928, 1.05, 14.956], [-2.24, 3.27, 16.551], [-7.91, 4.936, 16.871], [-5.344, 1.079, 16.751], [-4.963, 4.151, 17.568], [-2.434, 6.17, 17.576], [-8.155, 1.952, 17.848], [-3.75, 2.04, 19.399], [-1.204, 4.101, 19.423], [-6.822, 6.088, 19.721], [-6.554, 3.154, 20.148], [-3.99, 4.955, 20.588], [-1.543, 0.864, 21.296]]}, "structure_relaxed_in_r2scan": {"lattice_angstrom": [[0.0, 5.901, 0.0], [-8.311, 0.0, 0.0], [3.142, -2.331, 38.725]], "species": ["Zr", "Zr", "Zr", "Zr", "As", "Zr", "As", "Zr", "Zr", "Zr", "As", "Zr", "Zr", "Al", "As", "As", "As", "In", "In", "Al", "Al", "As", "As", "As", "As", "In", "In", "Al", "As", "Al", "As", "As", "As", "In", "In", "Al", "As", "Al", "As", "As", "As", "In", "In", "Al", "As", "Al", "As", "As", "As", "In", "In", "Al", "As", "As", "Al", "Zr", "In", "As", "Zr", "Zr", "As", "As", "Zr", "Zr", "Zr", "Zr", "Zr", "Zr", "Zr", "Zr", "Zr", "Zr", "Zr", "Zr", "Zr", "Zr", "Zr", "Zr", "Zr", "Zr"], "cartesian_positions_angstrom": [[-4.633, 0.306, -16.369], [-7.704, 4.141, -16.383], [-1.532, 1.597, -16.167], [-2.461, 4.522, -15.687], [-3.87, 2.484, -14.69], [-6.531, 1.632, -14.535], [-0.353, 5.759, -14.291], [-5.759, 4.622, -14.017], [-0.914, 3.16, -13.421], [-3.023, 6.162, -13.3], [-6.907, 2.98, -12.143], [-4.045, 3.171, -11.882], [-8.113, 6.009, -11.662], [-5.303, 0.448, -11.558], [-1.92, 1.629, -11.303], [-4.264, 4.684, -9.53], [-8.132, 4.598, -9.293], [-6.167, 2.716, -9.456], [-2.031, 3.234, -9.187], [-4.163, 5.874, -7.307], [-8.301, 5.914, -7.26], [-6.218, 1.327, -7.239], [-2.092, 1.363, -7.303], [-4.156, 4.554, -5.194], [0.0, 4.554, -5.194], [-6.233, 2.951, -5.194], [-2.078, 2.951, -5.194], [-4.156, 0.0, -3.117], [-6.233, 1.348, -3.117], [0.0, 0.0, -3.117], [-2.078, 1.348, -3.117], [-4.156, 4.554, -1.039], [0.0, 4.554, -1.039], [-6.233, 2.951, -1.039], [-2.078, 2.951, -1.039], [-4.156, 0.0, 1.039], [-6.233, 1.348, 1.039], [0.0, 0.0, 1.039], [-2.078, 1.348, 1.039], [-4.156, 4.554, 3.117], [0.0, 4.554, 3.117], [-6.233, 2.951, 3.117], [-2.078, 2.951, 3.117], [-4.156, 0.0, 5.194], [-6.233, 1.348, 5.194], [0.0, 0.0, 5.194], [-2.078, 1.348, 5.194], [-4.181, 4.655, 7.32], [-8.263, 4.488, 7.29], [-2.173, 3.004, 7.252], [-6.126, 2.939, 7.247], [-8.203, 6.002, 9.223], [-2.142, 1.202, 9.215], [-6.155, 1.57, 9.455], [-4.166, 5.614, 9.691], [-0.202, 2.924, 10.171], [-2.916, 3.655, 11.384], [-7.762, 5.046, 11.462], [-5.771, 3.227, 11.812], [-1.703, 0.676, 11.915], [-4.482, 0.586, 12.098], [-7.883, 1.991, 12.747], [-0.991, 3.958, 13.624], [-6.518, 5.926, 13.761], [-3.667, 2.244, 14.149], [-3.597, 5.178, 14.36], [-6.549, 3.032, 14.985], [-1.045, 1.046, 14.974], [-2.291, 3.448, 16.65], [-7.922, 5.075, 16.776], [-5.049, 0.936, 16.665], [-5.18, 4.004, 17.594], [-2.2, 6.306, 17.827], [-7.889, 2.116, 17.633], [-3.811, 2.091, 19.443], [-1.067, 3.883, 19.514], [-6.79, 6.098, 19.612], [-6.545, 3.168, 20.334], [-3.923, 5.034, 20.458], [-1.554, 0.92, 21.265]]}}], "notes_on_the_results": {"notes": ["in cells 1, 2, 3 and 4 the two interfaces together are rich in the semiconductor's anions, as the search could choose among a face's endings and add atoms; a real contact with fewer to draw on could have another barrier", "at electron barriers under 0.08 eV the Fermi level is inside r²SCAN's own conduction band, whose electrons may hold the barrier up", "in all of its cells the two crystals have mixed, so the interface isn't abrupt: the barrier there is that of the mixed layer found, and not of the contact's own crystal and face, and the interface energy includes the heat of that reaction, as far as this thin cell and short search let it go", "the search could add or remove atoms at the chemical potentials given, as if from a reservoir, and the interface energy includes what that gained; had the two crystals been their only source, with pure elements left over or the alloy's proportions shifted, the same cells would give −1.05 J/m², or less if those elements reacted in turn", "in cell 1 the thin contact has sheared, changed its structure or lost its order, as most atoms in its middle have left its crystal's sites, and the interface energy includes what that gained"]}, "run_times": ["structure search with the learned potential PET-MAD, 7 runs (80 to 160 atoms): 436 to 702 s each on 16 vCPUs (AMD EPYC).", "r²SCAN relaxation in our DFT code, 4 runs (80 to 155 atoms): 81 to 672 s each on 16 vCPUs (AMD EPYC, Intel Xeon).", "r²SCAN single point in our DFT code (116 atoms): 615 s on 16 vCPUs (AMD EPYC).", "r²SCAN single point in our DFT code (155 atoms): 183 s on 60 vCPUs (Intel Xeon).", "r²SCAN single point in our DFT code, 2 runs (80 to 114 atoms): 69 to 131 s each on 16 vCPUs (AMD EPYC)."]}